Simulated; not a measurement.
{"material": "amorphous SiO₂/largely crystalline HfO₂ with an oxide layer of 75% B and 25% Hg", "family": "dipole layers between amorphous silica and largely crystalline hafnia", "design": {"dopant": "Hg", "codopant": "B", "share": 75}, "added_cations_1e14_per_cm2": {"B": 5.44, "Hg": 1.81}, "method": "Learned potentials made this structure. NEP89 quenched the two films, and PET-MAD relaxed them, and then, with every mass set to 25 u, melted the middle of the stack at 5000 K, held it at 3200 K for 4.5 ps, cooled it to 1400 K in 9 ps and then to 100 K, and relaxed it. r²SCAN at 500 eV (PAW, Γ point, dipole correction) then relaxed it for up to 12 steps, towards 0.12 eV/Å. Atoms tagged 0 stayed where the potentials put them, and those tagged 2 moved as one body. The undoped stacks' and crystalline oxides' values were calculated beforehand in the DFT code, with the same PAW files. A threshold shift is the vacuum step of a blank, which is the same stack with a layer of HfO₂, less this stack's.", "check_against_measurements": "This method missed its check: for six elements, differences between mean shifts were 0.32 V off, where 0.25 was allowed and predicting no change gives 0.44. That supports a large change's direction, and not its size. The other quantities are unchecked. No measured shift was compared for B. No measured shift was compared for Hg.", "limits": "There is no silicon channel, gate metal or fixed charge, and the layer was put at the interface by hand. The potentials have no explicit long-range electrostatics. PET-MAD's energies favour large dipoles more than r²SCAN's do, so it probably exaggerates differences between layers. The slab's free faces can set its gap. The melt's height is fixed by an assumed volume for each oxide, which the added thickness mostly repeats.", "note": "This is one small glass. Its step scatters from glass to glass by 0.6 to 1.2 V, depending on the layer, so only the mean of many is a prediction. A state's shares are as the DFT code divides it among the atoms, and another division would give other shares.", "zero_of_the_shifts": "The blank only adds HfO₂ to HfO₂, which should shift nothing, yet its vacuum step lies 0.26 ± 0.05 V from that of the stack with no layer, for an unknown cause. So the zero of these shifts is unsure by about that much, and those from the blank were mostly more negative than the measured ones.", "threshold_shift_of_all_cells_V": {"mean": -0.563, "standard_error": 0.1, "cells": 96, "mean_from_the_stack_with_no_layer": -0.303}, "r2SCAN": {"vacuum_step_hafnia_less_silica_eV": -1.855, "slab_gap_eV": 2.929, "highest_filled_state_shares": {"O": 0.94, "Si": 0.04, "Hf": 0.0, "B": 0.02, "Hg": 0.0}, "lowest_empty_state_shares": {"O": 0.5, "Si": 0.02, "Hf": 0.1, "B": 0.01, "Hg": 0.37}, "threshold_shift_V": 0.211, "largest_force_left_eV_per_angstrom": 0.096, "dopants": {"B": {"effective_coordination_number": 2.94, "oxygen_bond_angstrom": 1.366, "share_of_its_oxygens_on_Si": 0.38, "share_of_its_oxygens_on_Hf": 0.56}, "Hg": {"effective_coordination_number": 2.01, "oxygen_bond_angstrom": 2.013, "share_of_its_oxygens_on_Si": 0.5, "share_of_its_oxygens_on_Hf": 0.5}}, "Si_O_Si_bridges": 45, "oxygens_on_one_Si": 7, "O_O_bonds": 0}, "structure_from_the_learned_potentials": {"cell_angstrom": [10.5, 10.5, 29.0], "elements": "O O O O O O Si Si Si O O O Si O Si Si Si Si O O O O O Si O O O Si O O Si O O O Si O O O Si O O Si O O O O O Si Si O Si O O O O O Si O O Si O Si O Si Si Si O O Si O O O O Hf Hf O Hf Hf O O Hf O O O Hf O O O O O O O Hf O Hf O O O O O Hf Hf O O O Hf Hf Hf O Hf O Hf O O O Hf O Hf O O O O O Hf O O O O O Hf O O Hf O Hf O O O Hf O O Hf Hf O B O B Hg O O O O B B B O O O O B O O Hg", "tags": "1100110000001101000110000111010110110110110000010000101110000101010101111222211212222121212221212122212221121111211212122121111222121111111122121111111111111111111", "positions_angstrom": [[10.433, 5.708, 12.546], [4.204, 6.554, 12.959], [2.245, 6.961, 6.066], [9.739, 0.756, 5.28], [0.348, 1.417, 11.007], [6.602, 10.016, 10.443], [4.377, 3.445, 6.848], [8.325, 4.834, 6.628], [2.793, 5.748, 6.995], [3.972, 4.904, 6.215], [1.731, 2.239, 8.918], [9.006, 8.667, 5.607], [5.24, 0.096, 13.474], [4.674, 9.118, 13.099], [6.05, 4.673, 8.856], [7.574, 0.231, 11.517], [5.438, 9.182, 6.684], [8.047, 7.608, 6.404], [8.058, 1.578, 7.05], [2.756, 2.516, 11.222], [3.898, 7.869, 10.725], [2.16, 9.079, 7.817], [0.265, 2.458, 6.856], [9.608, 6.411, 8.639], [4.755, 3.789, 8.408], [7.064, 4.055, 9.908], [0.743, 8.8, 14.63], [0.053, 10.343, 11.241], [3.973, 8.956, 6.008], [8.743, 3.928, 11.629], [6.451, 1.424, 6.928], [6.752, 0.212, 12.938], [3.335, 5.358, 10.819], [10.213, 9.863, 7.487], [9.911, 4.882, 11.232], [0.659, 4.019, 10.603], [1.187, 9.284, 5.409], [5.531, 6.076, 9.506], [4.199, 1.753, 11.097], [9.506, 5.06, 7.741], [9.496, 6.055, 10.188], [3.489, 5.186, 12.438], [5.422, 9.258, 8.327], [1.712, 4.614, 7.466], [3.032, 2.526, 6.734], [6.487, 8.022, 6.278], [5.645, 2.652, 6.216], [3.995, 6.487, 9.809], [9.346, 2.083, 6.19], [3.34, 6.514, 8.307], [2.411, 8.58, 6.281], [6.914, 4.845, 7.475], [4.956, 0.655, 14.942], [8.411, 7.38, 8.013], [0.557, 9.494, 9.96], [7.93, 1.713, 11.086], [1.319, 2.57, 10.434], [0.404, 7.352, 8.41], [8.251, 6.157, 5.691], [1.647, 2.975, 7.488], [6.047, 0.08, 6.124], [3.77, 7.999, 12.368], [5.942, 1.275, 8.461], [7.245, 3.18, 11.285], [10.173, 9.781, 5.866], [5.512, 10.495, 9.351], [8.738, 3.546, 5.706], [4.134, 0.46, 10.099], [0.667, 8.96, 8.431], [5.557, 2.5, 10.964], [0.896, 10.034, 12.601], [4.129, 1.053, 12.63], [2.913, 1.814, 17.677], [2.09, 4.317, 22.188], [9.087, 4.311, 22.194], [0.338, 0.176, 21.896], [0.344, 6.9, 23.289], [6.977, 7.969, 16.736], [0.42, 9.439, 17.663], [7.342, 5.426, 21.909], [9.05, 0.342, 17.804], [7.342, 0.177, 21.903], [5.593, 5.757, 23.72], [0.323, 2.897, 21.705], [3.84, 1.648, 23.289], [9.288, 4.226, 20.085], [2.088, 0.507, 23.706], [4.469, 4.013, 12.945], [5.587, 2.945, 23.674], [3.791, 6.178, 19.012], [2.099, 8.2, 23.652], [3.858, 8.15, 21.701], [0.335, 1.649, 23.288], [6.78, 3.507, 12.854], [3.848, 6.902, 23.289], [1.996, 1.235, 20.006], [9.094, 8.198, 23.666], [5.467, 9.398, 20.192], [2.094, 5.761, 23.712], [2.082, 2.947, 23.655], [5.594, 9.562, 22.185], [9.57, 5.589, 18.448], [9.09, 0.502, 23.714], [3.843, 0.177, 21.894], [5.598, 8.199, 23.664], [6.148, 10.405, 18.645], [4.113, 8.032, 19.527], [5.593, 4.312, 22.197], [5.984, 4.908, 14.529], [1.982, 0.035, 18.465], [2.109, 3.863, 19.98], [1.482, 2.896, 16.715], [5.585, 0.502, 23.712], [5.535, 4.146, 20.055], [6.927, 7.193, 14.826], [7.338, 1.648, 23.296], [10.485, 7.016, 19.605], [9.089, 9.562, 22.187], [0.71, 6.446, 17.008], [9.097, 5.755, 23.718], [3.848, 2.898, 21.708], [8.013, 9.738, 18.996], [3.846, 5.424, 21.904], [5.52, 5.45, 18.346], [5.984, 7.465, 18.587], [6.012, 9.647, 16.869], [7.565, 4.672, 18.355], [9.081, 2.946, 23.672], [7.336, 2.895, 21.711], [2.092, 9.566, 22.181], [9.064, 1.678, 19.659], [0.34, 5.423, 21.903], [3.823, 2.817, 19.514], [0.641, 6.018, 14.744], [0.322, 2.708, 19.651], [7.415, 1.58, 17.745], [0.388, 1.441, 17.859], [5.555, 1.66, 19.521], [10.28, 8.2, 16.269], [5.74, 6.176, 16.456], [0.338, 8.148, 21.703], [7.346, 6.902, 23.296], [7.389, 2.913, 19.443], [7.348, 8.147, 21.706], [0.696, 7.883, 20.294], [0.11, 3.932, 17.891], [5.776, 4.168, 13.405], [5.112, 2.23, 16.231], [2.231, 8.142, 12.873], [4.714, 3.638, 17.69], [8.746, 6.987, 17.225], [3.683, 9.555, 18.294], [1.262, 8.965, 13.394], [1.219, 5.696, 15.971], [0.896, 5.548, 13.466], [1.023, 2.053, 15.038], [8.675, 9.428, 16.305], [2.077, 4.919, 13.172], [9.009, 9.976, 11.576], [6.217, 6.088, 15.153], [2.085, 4.678, 16.122], [1.801, 8.697, 19.997], [2.46, 1.604, 13.76]]}, "structure_after_r2SCAN": {"cell_angstrom": [10.5, 10.5, 29.0], "elements": "O O O O O O Si Si Si O O O Si O Si Si Si Si O O O O O Si O O O Si O O Si O O O Si O O O Si O O Si O O O O O Si Si O Si O O O O O Si O O Si O Si O Si Si Si O O Si O O O O Hf Hf O Hf Hf O O Hf O O O Hf O O O O O O O Hf O Hf O O O O O Hf Hf O O O Hf Hf Hf O Hf O Hf O O O Hf O Hf O O O O O Hf O O O O O Hf O O Hf O Hf O O O Hf O O Hf Hf O B O B Hg O O O O B B B O O O O B O O Hg", "tags": "1100110000001101000110000111010110110110110000010000101110000101010101111222211212222121212221212122212221121111211212122121111222121111111122121111111111111111111", "positions_angstrom": [[10.479, 5.628, 12.61], [4.306, 6.426, 12.867], [2.245, 6.961, 6.066], [9.739, 0.756, 5.28], [0.482, 1.312, 11.102], [6.678, 10.01, 10.396], [4.377, 3.445, 6.848], [8.325, 4.834, 6.628], [2.793, 5.748, 6.995], [3.972, 4.904, 6.215], [1.731, 2.239, 8.918], [9.006, 8.667, 5.607], [5.388, -0.062, 13.438], [4.848, 8.986, 12.994], [6.05, 4.673, 8.856], [7.662, 0.21, 11.462], [5.438, 9.182, 6.684], [8.047, 7.608, 6.404], [8.058, 1.578, 7.05], [2.829, 2.431, 11.225], [3.912, 7.83, 10.694], [2.16, 9.079, 7.817], [0.265, 2.458, 6.856], [9.608, 6.411, 8.639], [4.755, 3.789, 8.408], [7.037, 4.032, 9.92], [0.803, 8.45, 14.644], [0.122, 10.244, 11.281], [3.973, 8.956, 6.008], [8.738, 3.949, 11.634], [6.451, 1.424, 6.928], [6.876, 0.172, 12.901], [3.311, 5.316, 10.738], [10.213, 9.863, 7.487], [9.952, 4.847, 11.252], [0.687, 3.926, 10.689], [1.187, 9.284, 5.409], [5.546, 6.075, 9.5], [4.268, 1.674, 11.134], [9.506, 5.06, 7.741], [9.583, 6.025, 10.194], [3.527, 5.1, 12.337], [5.422, 9.258, 8.327], [1.712, 4.614, 7.466], [3.032, 2.526, 6.734], [6.487, 8.022, 6.278], [5.645, 2.652, 6.216], [4.004, 6.466, 9.78], [9.346, 2.083, 6.19], [3.34, 6.514, 8.307], [2.411, 8.58, 6.281], [6.914, 4.845, 7.475], [5.15, 0.285, 14.974], [8.411, 7.38, 8.013], [0.624, 9.453, 9.969], [8.044, 1.695, 11.051], [1.38, 2.496, 10.466], [0.404, 7.352, 8.41], [8.251, 6.157, 5.691], [1.647, 2.975, 7.488], [6.047, 0.08, 6.124], [3.874, 7.892, 12.332], [5.942, 1.275, 8.461], [7.286, 3.129, 11.264], [10.173, 9.781, 5.866], [5.547, 10.485, 9.349], [8.738, 3.546, 5.706], [4.172, 0.388, 10.137], [0.667, 8.96, 8.431], [5.658, 2.347, 10.955], [0.873, 9.815, 12.663], [4.262, 0.973, 12.685], [3.134, 1.21, 17.753], [2.35, 3.556, 22.298], [9.347, 3.55, 22.304], [0.598, -0.586, 22.007], [0.603, 6.139, 23.4], [7.229, 7.333, 16.821], [0.688, 8.758, 17.694], [7.601, 4.665, 22.02], [9.272, -0.344, 17.89], [7.601, -0.584, 22.014], [5.852, 4.996, 23.831], [0.582, 2.136, 21.816], [4.099, 0.886, 23.4], [9.536, 3.49, 20.193], [2.348, -0.254, 23.817], [4.486, 3.872, 12.718], [5.847, 2.184, 23.784], [4.082, 5.498, 19.204], [2.358, 7.439, 23.763], [4.117, 7.388, 21.811], [0.594, 0.888, 23.399], [6.812, 3.414, 12.847], [4.108, 6.142, 23.399], [2.184, 0.5, 20.075], [9.354, 7.437, 23.777], [5.724, 8.706, 20.301], [2.354, 5.0, 23.823], [2.342, 2.186, 23.766], [5.853, 8.801, 22.295], [9.807, 4.928, 18.525], [9.35, -0.259, 23.824], [4.102, -0.584, 22.005], [5.858, 7.438, 23.774], [6.341, 9.718, 18.717], [4.342, 7.373, 19.643], [5.853, 3.55, 22.307], [5.716, 4.493, 14.597], [2.23, -0.61, 18.488], [2.353, 3.147, 20.105], [1.661, 2.252, 16.785], [5.844, -0.259, 23.822], [5.818, 3.438, 20.17], [6.993, 6.614, 14.911], [7.597, 0.888, 23.406], [10.703, 6.336, 19.702], [9.349, 8.8, 22.297], [0.96, 5.797, 17.118], [9.356, 4.994, 23.828], [4.107, 2.137, 21.818], [8.216, 9.014, 19.031], [4.105, 4.663, 22.015], [5.828, 4.82, 18.519], [6.226, 6.836, 18.69], [6.232, 9.001, 16.919], [7.83, 3.972, 18.48], [9.34, 2.184, 23.782], [7.595, 2.134, 21.821], [2.351, 8.805, 22.291], [9.327, 0.938, 19.753], [0.599, 4.662, 22.014], [4.087, 2.165, 19.598], [0.747, 5.699, 14.847], [0.573, 2.002, 19.75], [7.657, 0.896, 17.859], [0.61, 0.783, 17.912], [5.766, 0.975, 19.592], [10.518, 7.554, 16.268], [6.091, 5.459, 16.635], [0.597, 7.387, 21.814], [7.605, 6.141, 23.406], [7.66, 2.206, 19.552], [7.607, 7.386, 21.816], [0.95, 7.167, 20.403], [0.359, 3.281, 18.003], [5.712, 3.952, 13.345], [5.262, 1.78, 16.295], [2.376, 8.059, 12.916], [4.907, 3.073, 17.816], [9.002, 6.294, 17.258], [3.953, 8.93, 18.412], [1.31, 8.749, 13.431], [1.355, 5.122, 15.997], [0.965, 5.398, 13.489], [1.124, 1.377, 15.148], [8.9, 8.739, 16.386], [2.156, 4.848, 13.143], [9.064, 9.915, 11.53], [6.292, 5.515, 15.27], [2.11, 4.014, 15.971], [2.047, 7.974, 20.108], [2.544, 1.244, 13.799]]}, "run_times": ["melt and quench of 2 cells with the learned potential PET-MAD, 64 runs (163 atoms): 2,008 to 6,392 s each on 4 vCPUs (AMD EPYC, Intel Xeon).", "r²SCAN relaxation, 120 runs (163 atoms): 135 to 1,587 s each on 16 vCPUs (AMD EPYC, Intel Xeon).", "HSE06 single point, 3 runs (163 atoms): 745 to 1,022 s each on 16 vCPUs (Intel Xeon)."]}